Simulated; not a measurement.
{"formula": "Sn(SO3)2", "space_group": "P2_1/c", "property": "point defect", "of": {"defect": "interstitial O"}, "method": {"name": "r²SCAN supercell at one k-point, searched from several starting structures in PBEsol, corrected for its size, and set against HSE06's band edges", "program": "VASP 6.6.1, with our DFT code for the band edges and the permittivity, and pydefect 0.10.1 for the correction"}, "notes": ["Charges from 0 to −2 were calculated, in a supercell of 72 atoms whose images lie 10.0 Å apart. There, at one mean-value k-point, away from Γ, VASP relaxed nine defect structures with PBEsol, and then, with r²SCAN, the best at each charge that the defect held. A relaxation stops, often at its first step in the second functional, once it is predicted to gain under 4 meV more in the first or 8 meV in the second, and that gain is counted. One that runs out of steps may have up to 50 meV left. The size correction (after Kumagai and Oba) uses a static permittivity of 5.1 to 9.1 by axis.", "Only its likeliest places were calculated, so a lower one may have been missed. Only the nearest neighbours are listed, so longer bonds may be left out. HSE06 often makes so wide a gap too narrow, by a few tenths of an eV or, in the widest, by over 2 eV, so levels may lie further from one edge or both than is given, and one just inside the true gap may be missed. The edges' error also passes into the formation energies of charged states, and of those with a shallow or localised carrier.", "The remaining notes are on the crystal's structure and ground state.", "The gap in r²SCAN is typically 20 to 30% too narrow, by our tests."], "caution": "Some of these results are doubtful; see the notes after them.", "structure": {"cell": {"a": 4.734, "b": 8.421, "c": 7.083, "beta": 114}, "sites": [["Sn", "2a", 0, 0, 0], ["S", "4e", 0.3432, 0.1589, 0.7092], ["O", "4e", 0.0859, 0.0769, 0.7522], ["O", "4e", 0.2746, 0.1619, 0.2107], ["O", "4e", 0.3693, 0.6511, 0.581]], "relaxed_in": "r²SCAN", "starting_structure": "a guess, made by putting other elements into another crystal's structure, and relaxing or resizing it with learned potentials"}, "values": {"host_band_gap_eV": 4.38, "stable_charges": [0], "further_charges_may_be_stable": true, "transition_levels": [], "formation_energy_with_fermi_level_at_valence_band_top_eV": {"0": 0.05}, "formation_energy_with_fermi_level_in_mid_gap_eV": 0.05, "growth_for_these_energies": {"favours_the_defect": "most", "chemical_potentials_from_elements_at_0_K_eV": {"O": -1.72}, "in_equilibrium_with": ["the phases into which the crystal would decompose, in its place", "elemental S", "solid SnO₂ from the Materials Project", "solid Sn(SO₄)₂ from the Materials Project"]}}, "ground_state": {"method": "r²SCAN", "program": "our DFT code", "energy_above_hull_meV_per_atom": 53, "magnetic_order": "none"}, "notes_on_the_results": {"notes": ["Aligned by the mean electrostatic potential, HSE06's valence-band top lies 0.66 eV below r²SCAN's, and its conduction-band bottom 0.24 eV above r²SCAN's, whose gap is 3.48 eV with the supercell's settings. These values leave out spin–orbit coupling, which hardly changes the ground state's gap. Unless it is said below, a deep level stays put while those edges move, so its depth changes by that edge's shift.", "At a charge of −2, it has 1 S at 1.41 Å, and one O atom has moved 1.3 Å towards it. At a charge of 0, it has 1 S at 1.41 Å.", "These energies put the crystal 53 meV per atom above its competing phases of other formulas, so it is taken as level with them, which narrows the chemical potentials' range or fixes them. From its element at 0 K, whatever else that would form, it costs 1.72 eV less.", "The following capture's numbers are only for information, and aren't settled, since the energy of one of its two charges isn't. At a charge of −1 the defect can capture an electron from the conduction-band bottom, which frees 0.93 eV. The atoms then move, by 3.5 amu^½ Å in mass-weighted distance, and give 1.10 eV to phonons, which is more than that, so it gives off no light. Of that relaxation, 0.32 eV is the correction for the cell's size, mostly for the ions' polarisation beyond it. The motion and its forces are only those within the cell. By the forces that set off that motion, the phonons' mean energy is 61 meV, and so the Huang–Rhys factor is 18. The two states' parabolas cross 0.01 eV up, which is the classical barrier to capture without light. Any error in HSE06's gap passes into these energies. This capture is at the level (−1/−2), 3.45 eV above the valence-band top and 0.93 eV below the conduction-band bottom. That isn't among the levels above, since the state at a charge of −1 misses being stable by 0.24 eV where it comes nearest. In that state the hole traps itself. 46% of its orbital is on one Sn, with 24% in all on three O nearby. The Sn's 5 bonds to O, of 2.25 to 2.50 Å, shorten by between 0.09 and 0.22 Å. The Sn moves 0.20 Å relative to those neighbours.", "No run was made at a positive charge, since the search stops where PBEsol shows no level of the defect's own for more holes, so such a state isn't ruled out.", "At a charge of −2, but for the move of the conduction-band bottom to HSE06's, electrons are bound hardly more deeply than in the perfect crystal, if at all, and may lie on the host. So that charge isn't counted. Whether a charge more negative than 0 is stable isn't known, since that turns on an energy that this method can't give.", "These numbers aren't settled, and are only for information. With the Fermi level at the valence-band top, the formation energy came out at 3.98 eV at a charge of −1 and 7.43 eV at −2. Counted from the valence-band top, the runs put the level (0/−2) at 3.69 eV.", "O₂ is taken as no richer than at 1000 K and 1 bar, and all else is at 0 K. No growth is in equilibrium with so unstable a crystal. Its own atoms' chemical potentials are on average 0.05 eV higher than those that are used, and one element's may be many times that, which would shift the formation energies, but not the levels."], "on_the_method": {"known_error": "This sort of defect wasn't checked systematically, but donors' levels deeper than 0.1 eV were 0.4 eV from measured ones on average, and anion vacancies' 0.6 eV; formation energies were 0.5 eV off for Schottky and Frenkel pairs, nearly all in halides, and a like calculation of neutral oxygen vacancies was 0.8 eV off."}}, "run_times": {"this_property": ["Our DFT code, r²SCAN single point (18 atoms, 40 k-points): 17 s on 4 vCPUs (Intel Xeon).", "Our DFT code, HSE06 single point with band energies (18 atoms, 24 k-points, bands at 2 k-points): 40 s on 16 vCPUs (AMD EPYC).", "Our DFT code, r²SCAN single point with band energies (18 atoms, 72 k-points, bands at 4 k-points): 32 s on 4 vCPUs (Intel Xeon).", "Our DFT code, r²SCAN DFPT Γ-point phonons, permittivity and Born charges with their ground state (18 atoms, 40 k-points, further k-points of its own for the field's response): 29 s on 16 vCPUs (AMD EPYC).", "pydefect, finite-size charge corrections, 11 runs: 2 to 3 s each on 4 vCPUs, summing to 30 s.", "Its runs, timed or not, include those on the perfect crystal, and any on an element, but not those behind its hull of competing phases."]}}